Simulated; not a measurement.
{"formula": "Pd2AgAu9", "space_group": "P4/mmm", "property": "electric field gradients and quadrupole couplings", "method": {"name": "r²SCAN", "program": "dft", "known_error": "In our tests on 74 crystals, 83 quadrupole couplings of various elements lay typically 10% from the measured ones, and within 25% four times in five, though small ones can be far off."}, "notes": ["Spin–orbit coupling is left out, which can move the gradients at and beside Au. In our tests it moved some heavy elements' by next to nothing, and Bi's in Bi₂Se₃ by over half."], "caution": "Some of these results are doubtful; see the notes after them.", "structure": {"cell": {"a": 4.1, "c": 12.15}, "sites": [["Pd", "2g", 0, 0, 0.335], ["Ag", "1a", 0, 0, 0], ["Au", "1c", 0.5, 0.5, 0], ["Au", "2e", 0, 0.5, 0.5], ["Au", "2h", 0.5, 0.5, 0.3348], ["Au", "4i", 0, 0.5, 0.1697]], "relaxed_in": "r²SCAN", "starting_structure": "a calculated one from the Alexandria database"}, "values": {"sites": null}, "ground_state": {"method": "r²SCAN", "program": "dft", "energy_above_hull_meV_per_atom": 3, "magnetic_order": "none"}, "notes_on_the_results": {"notes": ["The gradients are for atoms at rest. Vzz is the tensor's principal value of largest size, in 10²¹ V/m², and η its asymmetry. C_Q is the size of eQVzz/h, for ¹⁹⁷Au, which has spin 3/2 and Q = +547 mb (Stone, IAEA, INDC(NDS)-0833, 2021). A site's number counts its element's sites in the structure's order. None is given as a value, since a gradient at Au didn't settle.", "At Au1, Vzz = −3.48 along c and η = 0, so ¹⁹⁷Au has C_Q = 46.0 MHz and its NQR line at 23.0 MHz. A coarser mesh of k-points changes it by 6%.", "At Au2, Vzz = +3.15 at right angles to c and η = 0.06, so ¹⁹⁷Au has C_Q = 41.7 MHz and its NQR line at 20.8 MHz. A coarser mesh of k-points changes it by 10%.", "At Au3, Vzz = +2.96 along c and η = 0, so ¹⁹⁷Au has C_Q = 39.1 MHz and its NQR line at 19.6 MHz.", "The gradient at Au4 didn't settle, since its Vzz of about +0.38 changes by 0.10 on a coarser mesh of k-points.", "By Löwdin's projections, Au1's d orbitals hold 9.78 electrons, and dxy + dx²−y² − (dxz + dyz)/2 − dz² is +0.01, with z along the axis of Vzz; Au2's d orbitals hold 9.76 electrons, and dxy + dx²−y² − (dxz + dyz)/2 − dz² is +0.01, with z along the axis of Vzz; Au3's d orbitals hold 9.76 electrons, and dxy + dx²−y² − (dxz + dyz)/2 − dz² is +0.01, with z along the axis of Vzz. These counts move charge from anions to cations, so they compare only between sites with like neighbours, and to about 0.03 electron. A positive imbalance makes Vzz more positive, but uneven p orbitals, which aren't counted, often outweigh it.", "Vzz at other sites: Pd −0.20, Ag −0.20. Vzz at Ag is unsure, since it changes much with the k-points.", "At another element's site that isn't called unsure, a coarser mesh of k-points may change the gradient by up to a quarter, or by 0.04 × 10²¹ V/m² where it is small."]}, "run_times": {"this_property": ["r²SCAN single point with electric field gradients (12 atoms, 968 k-points, 800 eV cutoff): 33 s on 16 vCPUs (AMD EPYC).", "r²SCAN single point with electric field gradients (12 atoms, 432 k-points, 800 eV cutoff): 69 s on 4 vCPUs (AMD EPYC).", "r²SCAN single point (12 atoms, 432 k-points): 38 s on 4 vCPUs (AMD EPYC).", "Together these used 16 vCPU-minutes."]}}